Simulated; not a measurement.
{"formula": "Cu3Mo2O8(OH)2", "space_group": "P2_1/c", "property": "effective masses", "method": {"name": "r²SCAN without spin–orbit coupling or phonons, as the bare bands' conductivity masses, averaged over each edge's carriers at 300 K", "program": "The DFT code and BoltzTraP2 26.3.1"}, "notes": ["A carrier's mass is the harmonic mean over directions.", "The distance to the next band is the least at one k-point, among the states within 0.1 eV of the edge.", "A density-of-states mass is that of one band with both spins which would hold as many carriers.", "The moments are held in their order, which a real crystal may have lost at 300 K. Another order, even of nearly the same energy, can halve or double a heavy mass.", "Coordinates of k are in the reciprocal axes of the conventional cell.", "The remaining notes are on the crystal's structure and ground state.", "r²SCAN can choose the wrong magnetic order, or give one to a crystal that really has none."], "caution": "Some of these results are doubtful; see the notes after them.", "structure": {"cell": {"a": 5.398, "b": 13.956, "c": 7.19, "beta": 129.6}, "sites": [["Cu", "2a", 0, 0, 0], ["Cu", "4e", 0.3763, 0.0944, 0.517], ["Mo", "4e", 0.4196, 0.654, 0.3764], ["O", "4e", 0.0387, 0.629, 0.0881], ["O", "4e", 0.2113, 0.5303, 0.8424], ["O", "4e", 0.2647, 0.1129, 0.12], ["O", "4e", 0.4409, 0.5911, 0.5963], ["O", "4e", 0.4554, 0.7224, 0.937], ["H", "4e", 0.0874, 0.5674, 0.8735]], "relaxed_in": "r²SCAN", "starting_structure": "a measured one from the Crystallography Open Database"}, "values": {"electron_mass_mₑ": 6.4, "electron_masses_by_direction_mₑ": {"at 19° from [101]": 3.8, "along [10−1]": 9.1, "along b": 10}, "electron_density_of_states_mass_mₑ": 4.3, "effective_density_of_conduction_states_at_300_K_per_cm3": 2.2e+20, "conduction_bottom_at": "near k = (0.25, 0.5, −0.61)", "distance_to_the_next_conduction_band_of_its_spin_eV": 0.0, "distance_to_the_conduction_bottom_of_the_other_spin_eV": 0.23, "hole_mass_mₑ": 8.3, "hole_masses_by_direction_mₑ": {"at 20° from c": 4.1, "at 20° from the normal to the bc plane": 11, "along b": 37}, "hole_density_of_states_mass_mₑ": 9.0, "effective_density_of_valence_states_at_300_K_per_cm3": 6.8e+20, "valence_top_at": "zone-boundary point k = (0.5, 0.5, 0)", "distance_to_the_next_valence_band_of_its_spin_eV": 0.0, "distance_to_the_valence_top_of_the_other_spin_eV": 0.0}, "ground_state": {"method": "r²SCAN", "program": "dft", "energy_above_hull_meV_per_atom": 0, "magnetic_order": "ferrimagnetic", "kind_of_order_is_decided_in_this_method": false}, "notes_on_the_results": {"notes": ["HSE06 puts the valence top at zone-boundary point k = (0.5, 0, 0), so the holes' masses may differ from these.", "The gap of these bands, 1.22 eV, is well under HSE06's, 3.73, but HSE06 can overstate the gaps of such compounds, so either may be the nearer.", "The remaining notes are on the crystal's structure and ground state.", "The magnetic order is undecided, since most of the net moment is that of Cu spins, alone or in chains or layers, on which the other spins' couplings largely cancel, and no order was obtained that differs only in that these alternate.", "In its magnetic order, a distortion shifts atoms by up to 0.01 Å, which is averaged out in the structure that is given.", "Without a U, the gap in r²SCAN of a compound with moments on an open d shell can be several times too narrow."], "on_the_method": {"known_error": "We have no test on magnets or on bands as narrow as its electrons' and holes', whose masses depend strongly on the functional, and whose real carriers often hop as small polarons."}}, "run_times": {"this_property": ["r²SCAN single point with band energies, 8 runs (34 atoms, 112 k-points, spin-polarised): from 59 s (bands at 1 k-point) to 5.0 min (bands at 278 k-points) on 16 vCPUs (AMD EPYC), summing to 21 min.", "BoltzTraP2, band interpolation and Boltzmann transport (34 atoms, 17 bands, 295 irreducible k-points): 10 s on 4 vCPUs (Intel Xeon).", "Together these used 5.5 vCPU-hours."]}}